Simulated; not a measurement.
{"formula": "Sr2Pd4Ga3Sb", "space_group": "P-4m2", "property": "optical response and colour of a metal", "method": {"name": "r²SCAN", "program": "dft", "known_error": "In our tests on 21 metals, its reflectance near 633 nm missed the measured one by 4 percentage points in the median, but by 19 to 28 in copper, TiN and AuAl₂, and in an earlier test by 38 in VN."}, "notes": ["The spectrum is that of independent particles, without local fields or spin–orbit coupling. The free electrons' damping isn't calculated, but taken as 0.1 eV. The transitions between bands are smeared by 0.1 eV, and their lifetimes, which would smooth peaks and dips, are left out.", "A reflectance is a flat surface's at normal incidence, and the colour is that of its mirror reflection in daylight. They and ε are means over polarisations. The film is free-standing and has that mean ε, and the sunlight is AM1.5G. The sphere is far smaller than the wavelength, and a value for a range is a mean over photon energy.", "The lowest plasmon is taken as the first energy at which ε₁ rises through zero with an ε₂ under 2, or under 5 if that zero is sharp. The strongest peak of energy loss can lie far higher. Over 8 eV ε₁ often grazes zero, so the plasmon can be many eV wide, and another zero could have counted. Its energy hasn't been tested against measurement."], "values": {"unscreened_plasma_energy_of_free_electrons_eV": 4.33, "least_unscreened_plasma_energy_over_polarisations_eV": 2.74, "polarisation_of_plasmon_and_onset": "across c", "lowest_plasmon_eV": 12.27, "interband_onset_eV": null, "reflectance_percent": {"450 nm": 53, "550 nm": 67, "633 nm": 72, "650 nm": 72}, "permittivity_at_633_nm": {"ε1": -13, "ε2": 12}, "interband_ε2": {"0.5 eV": 79, "0.75 eV": 52, "1 eV": 36, "1.25 eV": 29, "1.5 eV": 28, "2 eV": 11, "3 eV": 5.7, "5 eV": 6.4}, "plasmonic_quality_−ε1/ε2_at_633_nm": 1.1, "colour_CIELAB": {"L*": 85, "a*": -1, "b*": 12, "C*": 12}, "sunlight_absorbed_by_an_opaque_piece_percent": 32, "daylight_through_a_10_nm_film_percent": 39, "width_of_hyperbolic_range_eV": 0.0, "absorption_of_a_small_sphere_in_water_um2_per_um3": {"400 to 700 nm": 33, "700 to 1350 nm": 4.0}, "mean_interband_ε2_from_800_to_2500_nm": 41}, "structure": {"cell": {"a": 4.502, "c": 10.253}, "sites": [["Sr", "2g", 0, 0.5, 0.2419], ["Pd", "1a", 0, 0, 0], ["Pd", "1b", 0.5, 0.5, 0], ["Pd", "2g", 0, 0.5, 0.6386], ["Ga", "1c", 0.5, 0.5, 0.5], ["Ga", "2g", 0, 0.5, 0.8853], ["Sb", "1d", 0, 0, 0.5]], "relaxed_in": "r²SCAN", "starting_structure": "a calculated one from the Alexandria database"}, "ground_state": {"method": "r²SCAN", "program": "dft", "energy_above_hull_meV_per_atom": 99, "magnetic_order": "none"}, "notes_on_the_results": {"notes": ["The free electrons' plasma energy is 4.33 eV (4.9 across c and 2.7 along c). The plasmon is given for light polarised across c, where the crystal conducts best. That polarisation's ε₁ first rises through zero at 4.02 eV, but with an ε₂ of 4.4 that is too damped to count as a plasmon. With such a loss a zero counts only if its width is under a fifth of its energy, and this one's width is 2.60 eV. The lowest zero that is sharp, or has little loss, is the plasmon at 12.27 eV.", "Up to 8 eV, the mean ε₂ of the transitions between bands has a local peak of 6.9 at 5.1 eV. For light polarised across c, the ε₂ of the transitions between bands is already over 1 at 0.3 eV, the lowest energy that is looked at, so no onset is given. A clear window, in which it stays under 1 just above the plasmon, is looked for only where the plasmon lies under 5 eV.", "At 633 nm, depending on the polarisation, it reflects 72% across c and 70% along c, a contrast of 2 points.", "Between 0.5 and 5 eV, a small sphere of it in water absorbs with its most prominent peak at 3.52 eV, where its cross-section for each volume is 59 μm² per μm³ and ε is −1.4 + 5.2i for the polarisation that absorbs most. The sphere's plasmon needs ε₁ near −3.5 and a small ε₂.", "From 7.24 eV to 8 eV, the highest that is looked at, ε₁ is negative for one polarisation and positive for another, and that is the widest of several such stretches. But to count as hyperbolic it has to be larger in size than ε₂ in both, and no such range is 0.05 eV wide. Within that stretch it comes nearest at 7.74 eV, where ε is −0.63 + 4.1i across c and 0.54 + 3.4i along c."]}, "run_times": {"this_property": ["r²SCAN single point with independent-particle optics (10 atoms, 294 k-points, 147-point k-mesh for the optics, 166 bands, k·p interpolation between the k-points): 1.9 min on 4 vCPUs (AMD EPYC)."]}}